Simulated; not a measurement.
{"formula": "La3FeC4", "space_group": "C2/m", "property": "magnetic moments under pressure", "method": {"name": "r²SCAN, from cells of slightly less and more volume with the shape and atoms relaxed, at 0 K", "program": "dft", "known_error": "In our tests of r²SCAN on three strongly magnetic metals, the net moment's fall with pressure was within 12% of the measured one in two of them, but three times too small in YFe₂, and in 29 crystals whose d ln m/d ln V was 1 or more, another meta-GGA found no magnetic order in half, and typically differed by a factor of two in the rest."}, "notes": ["The remaining notes are on the crystal's structure and ground state.", "r²SCAN puts the magnetic metals Cr, Fe and Co too low in energy beside many of their compounds, so one that has been made can seem unstable, most of all where that element is among its competing phases.", "r²SCAN can give a metal moments that are too large, or that the real one lacks, and can choose the wrong order."], "caution": "The crystal's structure or ground state is in some doubt; see the notes after the results.", "values": {"log_moment_slope_with_log_volume": 2.32, "hydrostatic_bulk_modulus_GPa": 86.3}, "structure": {"cell": {"a": 16.43, "b": 3.782, "c": 4.512, "beta": 99.37}, "sites": [["La", "2a", 0, 0, 0], ["La", "4i", 0.1739, 0, 0.7123], ["Fe", "2d", 0, 0.5, 0.5], ["C", "4i", 0.3352, 0, 0.7759], ["C", "4i", 0.4047, 0, 0.6584]], "relaxed_in": "r²SCAN", "starting_structure": "a calculated one from the Alexandria database"}, "ground_state": {"method": "r²SCAN", "program": "dft", "energy_above_hull_meV_per_atom": 38, "magnetic_order": "antiferromagnetic", "kind_of_order_is_decided_in_this_method": false}, "notes_on_the_results": {"notes": ["With 2% less and more volume (steps of 0.02 in ln V), and the shape and atoms relaxed, in the same magnetic order, the pressure changes by +1.82 and −1.63 GPa, which is a bulk modulus of 86.3 GPa. Each 1% of volume changes a by 0.12%, b by 0.42% and c by 0.48%, and the angles too.", "The integral of the spin density's size, which is 0.24 μB per atom, changes by −4.67% when squeezed and by +4.63% when stretched, so d ln m/d ln V is 2.32.", "The remaining notes are on the crystal's structure and ground state.", "The magnetic order is undecided, since the lowest states are too close to rank with confidence."]}, "run_times": {"this_property": ["r²SCAN relaxation in a fixed cell, 7 runs (16 atoms, 360 k-points, spin-polarised): from 73 s (2 steps) to 2.2 min (3 steps) on 16 vCPUs (Intel Xeon), summing to 12 min."]}}